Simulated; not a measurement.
{"formula": "Na2SrHgSb2", "space_group": "Pmc2_1", "property": "spin–orbit splittings at the band edges", "method": {"name": "r²SCAN with spin–orbit coupling", "program": "dft", "known_error": "In our tests on 11 semiconductors with no atom heavier than tellurium, r²SCAN's split-off energies were typically 5% under the measured ones (in Carrier and Wei, arXiv:cond-mat/0403409), while its gaps are usually too narrow, and its spin splittings have had only one test against measurement (Sakano et al., arXiv:1205.3005)."}, "notes": ["The bands, and so the gap, were made self-consistent with spin–orbit coupling, with no atom moved.", "The remaining notes are on the crystal's structure and ground state.", "With spin–orbit coupling a gap in r²SCAN+rVV10 is usually too narrow, so it needn't be nearer the real one than the gap without."], "caution": "The crystal's structure or ground state is in some doubt; see the notes after the results.", "values": {"r²SCAN_gap_without_the_coupling_eV": 0.13, "r²SCAN_gap_with_the_coupling_eV": 0.0}, "structure": {"cell": {"a": 4.741, "b": 9.076, "c": 8.077}, "sites": [["Na", "2a", 0, 0.1682, 0], ["Na", "2b", 0.5, 0.076, 0.3272], ["Sr", "2a", 0, 0.4451, 0.3735], ["Hg", "2b", 0.5, 0.3129, 0.7137], ["Sb", "2a", 0, 0.1531, 0.6173], ["Sb", "2b", 0.5, 0.3713, 0.0902]], "relaxed_in": "r²SCAN+rVV10", "starting_structure": "a calculated one from the Alexandria database"}, "ground_state": {"method": "r²SCAN+rVV10", "program": "dft", "energy_above_hull_meV_per_atom": 0, "magnetic_order": "none"}, "notes_on_the_results": {"notes": ["With the coupling any gap is under 0.05 eV in this functional, so there are no band edges to tell of.", "HSE06 with the coupling keeps a gap, of 0.09 eV.", "The remaining notes are on the crystal's structure and ground state.", "In r²SCAN+rVV10, a gap as narrow as this crystal's is often half the real one, or less."]}, "run_times": {"this_property": ["r²SCAN single point, 2 runs (12 atoms): 18 s (45 k-points) and 49 s (108 k-points) on 4 vCPUs (Intel Xeon).", "r²SCAN single point with band energies (12 atoms, 72 k-points, bands at 87 k-points): 16 s on 16 vCPUs (AMD EPYC).", "r²SCAN single point with band energies, 2 runs (12 atoms, 72 k-points, bands at 4 k-points): 23 to 25 s each on 4 vCPUs (Intel Xeon).", "r²SCAN+SOC single point with band energies (12 atoms, 54 k-points, with a search for the band edges over many further k-points): 55 s on 16 vCPUs (AMD EPYC).", "Together these used 27 vCPU-minutes."]}}